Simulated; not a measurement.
{"formula": "BaPdZn", "space_group": "P-6m2", "property": "Bader charges", "method": {"name": "r²SCAN, with Bader's analysis of the density", "program": "our DFT code", "known_error": "In our tests on over 100 crystals, our DFT code's and VASP's mean charges of an element differed by 0.01 e in the median, and by about 0.3 e at most, in perchlorates, where our DFT code's match a calculation with all the electrons."}, "notes": ["A Bader charge is not an oxidation state: in a salt it's usually smaller, and in an alloy it also counts how the atoms share the space.", "Our own script averages the atoms' charges, and gives any maximum of the density on a bond between two like atoms of a non-metal or metalloid to those atoms.", "Electrons between the atoms, as in an electride, count as an atom's unless the density has a maximum there."], "caution": "The crystal's structure or ground state is in some doubt; see the notes after the results.", "structure": {"cell": {"a": 4.46, "c": 4.635}, "sites": [["Ba", "1a", 0, 0, 0], ["Pd", "1d", "1/3", "2/3", 0.5], ["Zn", "1f", "2/3", "1/3", 0.5]], "relaxed_in": "r²SCAN", "starting_structure": "a calculated one from the Alexandria database"}, "values": {"mean_charges_e": {"Ba": 1.22, "Pd": -1.06, "Zn": -0.16}, "mean_basin_volumes_Å3": {"Ba": 28.2, "Pd": 29.6, "Zn": 22.0}}, "ground_state": {"method": "r²SCAN", "program": "our DFT code", "energy_above_hull_meV_per_atom": 7, "magnetic_order": "none"}, "notes_on_the_results": {"notes": ["The remaining notes are on the crystal's structure and ground state.", "The crystal lies 7 meV per atom above another structure of this formula, one from OQMD in space group P6_3/mmc."]}, "run_times": {"this_property": ["Our DFT code, r²SCAN single point with Bader charges (3 atoms, 3,150 k-points): 22 s on 4 vCPUs (AMD EPYC)."]}}